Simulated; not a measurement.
{"formula": "Bi2PoSe2", "space_group": "R3m", "property": "spin–orbit splittings at the band edges", "method": {"name": "r²SCAN with spin–orbit coupling", "program": "dft", "known_error": "In our tests on 11 semiconductors with no atom heavier than tellurium, r²SCAN's split-off energies were typically 5% under the measured ones (in Carrier and Wei, arXiv:cond-mat/0403409), while its gaps are usually too narrow, and its spin splittings have had only one test against measurement (Sakano et al., arXiv:1205.3005)."}, "notes": ["The bands, and so the gap, were made self-consistent with spin–orbit coupling, with no atom moved.", "The remaining notes are on the crystal's structure and ground state.", "Rough estimates, from structures that learned potentials relaxed, put some other structures of this formula higher, and DFT didn't calculate them.", "Nearly all the compounds of Po from which the hull is built are copies of like elements' compounds, so a missing competing phase is likelier than usual.", "Without spin–orbit coupling, the gap in r²SCAN+rVV10 of a compound of Pb, Bi or Po can be far wider than the real one, as it is in PbTe and Bi₂Te₃.", "With spin–orbit coupling a gap in r²SCAN+rVV10 is usually too narrow, so it needn't be nearer the real one than the gap without."], "values": {"r²SCAN_gap_without_the_coupling_eV": 0.54, "r²SCAN_gap_with_the_coupling_eV": 0.0}, "structure": {"cell": {"a": 4.258, "c": 29.902}, "sites": [["Bi", "3a", 0, 0, 0], ["Bi", "3a", 0, 0, 0.2078], ["Po", "3a", 0, 0, 0.3959], ["Se", "3a", 0, 0, 0.6017], ["Se", "3a", 0, 0, 0.8235]], "relaxed_in": "r²SCAN+rVV10", "starting_structure": "a guess, made by putting other elements into another crystal's structure, with its cell estimated from like compounds, by learned potentials and a fit to DFT's volumes"}, "ground_state": {"method": "r²SCAN+rVV10", "program": "dft", "energy_above_hull_meV_per_atom": 0, "magnetic_order": "none"}, "notes_on_the_results": {"notes": ["With the coupling any gap is under 0.05 eV in this functional, so there are no band edges to tell of."]}, "run_times": {"this_property": ["r²SCAN single point, 2 runs (5 atoms): 8 s (64 k-points) and 39 s (338 k-points) on 4 vCPUs (Intel Xeon).", "r²SCAN single point with band energies, 2 runs (5 atoms, 200 k-points): 14 s (bands at 3 k-points) and 49 s (bands at 88 k-points) on 4 vCPUs (Intel Xeon).", "r²SCAN+SOC single point with band energies (5 atoms, 100 k-points, with a search for the band edges over many further k-points): 2.3 min on 16 vCPUs (Intel Xeon).", "Together these used 44 vCPU-minutes."]}}